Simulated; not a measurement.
{"formula": "Sr2PtH6", "space_group": "Cmce", "property": "effective masses", "method": {"name": "r²SCAN without spin–orbit coupling or phonons, as the bare bands' conductivity masses, averaged over each edge's carriers at 300 K", "program": "The DFT code and BoltzTraP2 26.3.1", "known_error": "In our tests against HSE06 with spin–orbit coupling, r²SCAN's mean masses were 8% off for the electrons of 12 semiconductors and 13% off for the holes of nine, which were mostly too light."}, "notes": ["A carrier's mass is the harmonic mean over directions.", "The distance to the next band is the least at one k-point, among the states within 0.1 eV of the edge.", "Spin–orbit coupling on its heavy atoms can change the masses markedly.", "Coordinates of k are in the reciprocal axes of the conventional cell.", "The remaining notes are on the crystal's structure and ground state.", "The gap in r²SCAN is typically 20 to 30% too narrow, by our tests."], "structure": {"cell": {"a": 13.767, "b": 5.621, "c": 5.621}, "sites": [["Sr", "8d", 0.3544, 0, 0], ["Pt", "4a", 0, 0, 0], ["H", "8d", 0.1199, 0, 0], ["H", "8e", 0.25, 0.2494, 0.25], ["H", "8f", 0, 0.2119, 0.7878]], "relaxed_in": "r²SCAN", "starting_structure": "a calculated one from the Materials Project"}, "values": {"electron_mass_mₑ": 0.31, "electron_masses_by_direction_mₑ": {"along c": 0.21, "along b": 0.25, "along a": 1.1}, "electron_density_of_states_mass_mₑ": 1.3, "effective_density_of_conduction_states_at_300_K_per_cm3": 3.6e+19, "conduction_bottom_at": "near k = (0, 0.46, 0)", "distance_to_the_next_conduction_band_eV": 0.0, "hole_mass_mₑ": 0.31, "hole_masses_by_direction_mₑ": {"along c": 0.2, "along b": 0.21, "along a": 21}, "hole_density_of_states_mass_mₑ": 7.8, "effective_density_of_valence_states_at_300_K_per_cm3": 5.5e+20, "valence_top_at": "near k = (0.06, 0.03, 0.43)", "distance_to_the_next_valence_band_eV": 0.0}, "ground_state": {"method": "r²SCAN", "program": "dft", "energy_above_hull_meV_per_atom": 0, "magnetic_order": "none"}, "run_times": {"this_property": ["r²SCAN single point with band energies, 6 runs (18 atoms, 48 k-points): from 11 s (bands at 60 k-points) to 37 s (bands at 320 k-points) on 16 vCPUs (Intel Xeon), summing to 2.2 min.", "r²SCAN single point with band energies (18 atoms, 48 k-points, bands at 2 k-points): 14 s on 4 vCPUs (Intel Xeon).", "BoltzTraP2, band interpolation and Boltzmann transport (18 atoms, 4 bands, 831 irreducible k-points): 38 s on 4 vCPUs (AMD EPYC).", "Together these used 39 vCPU-minutes."]}}